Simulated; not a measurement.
{"formula": "Cs3CuZn2F9", "space_group": "C2/m", "property": "orbital make-up of the electronic states", "method": {"name": "r²SCAN+U (U = 3 eV on Cu), with Löwdin's projections of the states", "program": "our DFT code", "known_error": "In our tests on eleven compounds of Cr to Ni, VASP's U, which acts on other orbitals than our DFT code's, gave the d states 1 to 9 points more of the valence edge, in one made the lowest empty state another band's, and moved the d states' centre up by up to 0.4 eV and the anion's p down by up to 0.6 in the five where those were compared, while another choice of orbitals often changes a share by 10 to 60% of itself."}, "notes": ["Our DFT code projects the states on free atoms' orbitals, made orthogonal by Löwdin's method, and our own script averages over energy, so counts and shares are approximate.", "A shell's centre is the mean energy of the middle 80% of its filled states, over all its element's atoms, and its marks are the means around their 10% and 90% points. Its count includes its share of the bonds, so a formally empty shell has one too.", "What a shell has below the lowest energy that is counted, as in the 2s bands of N, O and F, is left out, so its count can be short.", "In our tests against measurement (in arXiv:1505.05245 and arXiv:2007.11150), r²SCAN put the d states of Zn and Cd 1.6 to 3.2 eV too high.", "Energies are from the valence-band top, and states are counted down to −12 eV, or −17 for Cs 5p and Zn 3d. A shell may have gaps between its marks, so its centre is a mean and needn't be a level. Weight in a distant band can pull a mark far out, and the centre too.", "The U lowers the filled states of the shell that it acts on and raises the empty ones, so these figures depend on its size.", "The shares of the highest filled and the lowest empty state are means over any states that are degenerate with them. Those within 0.3 eV can differ, since a flatter band nearby can outweigh that state.", "The rest of the states lies in shells that aren't named, such as most elements' outer s, or in no orbital, as between the atoms. Most metals' empty p shells aren't projected on, so their neighbours' counts and shares take in part of that weight.", "The empty d shell of Cs isn't projected on, so the other atoms' shares take in part of that weight.", "These states are calculated without spin–orbit coupling, which would split Cs 5p.", "The remaining notes are on the crystal's structure and ground state.", "In our tests on five chlorides and bromides, the gap in r²SCAN with a U was up to 1.5 eV too narrow. We have tested no fluoride, whose gap may be several eV too narrow.", "r²SCAN+U can choose the wrong magnetic order, or give one to a crystal that really has none.", "With a U, an order of the d orbitals can distort a crystal far more than it really does."], "caution": "The crystal's structure or ground state is in some doubt; see the notes after the results.", "structure": {"cell": {"a": 10.787, "b": 5.899, "c": 7.454, "beta": 94.45}, "sites": [["Cs", "2a", 0, 0, 0], ["Cs", "4i", 0.3324, 0, 0.6558], ["Cu", "2c", 0, 0, 0.5], ["Zn", "4i", 0.3463, 0, 0.1476], ["F", "2b", 0, 0.5, 0], ["F", "4e", 0.25, 0.25, 0], ["F", "4i", 0.135, 0, 0.3603], ["F", "8j", 0.0914, 0.2624, 0.6807]], "relaxed_in": "r²SCAN+U (U = 3 eV on Cu)", "starting_structure": "a calculated one from the Alexandria database"}, "values": {"filled_shells": {"Cs 5p": {"electrons_per_atom": 5.9, "centre_eV": -4.98, "lower_mark_eV": -5.7, "upper_mark_eV": -2.7}, "Cu 3d": {"electrons_per_atom": 9.1, "centre_eV": -2.88, "lower_mark_eV": -5.0, "upper_mark_eV": -1.0}, "Zn 3d": {"electrons_per_atom": 10.0, "centre_eV": -3.9, "lower_mark_eV": -5.2, "upper_mark_eV": -1.8}, "F 2p": {"electrons_per_atom": 5.8, "centre_eV": -2.33, "lower_mark_eV": -5.0, "upper_mark_eV": -1.1}}, "shares_within_0.3_eV_of_the_valence_band_top_percent": {"F 2p": 56, "Cu 3d": 26, "Zn 3d": 17, "the rest": 1}, "shares_within_0.3_eV_of_the_conduction_band_bottom_percent": {"Cu 3d": 75, "F 2p": 16, "the rest": 8}, "shares_of_the_highest_filled_state_percent": {"F 2p": 59, "Cu 3d": 22, "Zn 3d": 19, "the rest": 1}, "shares_of_the_lowest_empty_state_percent": {"Cu 3d": 75, "F 2p": 15, "the rest": 9}}, "ground_state": {"method": "r²SCAN+U", "program": "our DFT code", "energy_above_hull_meV_per_atom": 43, "magnetic_order": "antiferromagnetic"}, "notes_on_the_results": {"notes": ["The highest energy at which Cs 5p holds most of the states is −4.76 eV, with no empty range between that and the next filled states.", "The remaining notes are on the crystal's structure and ground state.", "The crystal's relaxation began in space group P-3m1 with 15 atoms in the primitive cell, and didn't keep that symmetry.", "The electrons with a U may settle in several states, and this is the lowest that a search found in this cell."]}, "run_times": {"this_property": ["Our DFT code, r²SCAN+U single point with density of states (30 atoms, 45 k-points, 490-point k-mesh for the density of states, spin-polarised): 6.2 min on 16 vCPUs (Intel Xeon)."]}}